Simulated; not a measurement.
{"formula": "YCrIrO6", "space_group": "P-31c", "property": "orbital make-up of the electronic states", "method": {"name": "r²SCAN+U (U = 1 eV on Cr), with Löwdin's projections of the states", "program": "our DFT code", "known_error": "In our tests on eleven compounds of Cr to Ni, VASP's U, which acts on other orbitals than our DFT code's, gave the d states 1 to 9 points more of the valence edge, in one made the lowest empty state another band's, and moved the d states' centre up by up to 0.4 eV and the anion's p down by up to 0.6 in the five where those were compared, while another choice of orbitals often changes a share by 10 to 60% of itself."}, "notes": ["Our DFT code projects the states on free atoms' orbitals, made orthogonal by Löwdin's method, and our own script averages over energy, so counts and shares are approximate.", "A shell's centre is the mean energy of the middle 80% of its filled states, over all its element's atoms, and its marks are the means around their 10% and 90% points. Its count includes its share of the bonds, so a formally empty shell has one too.", "What a shell has below the lowest energy that is counted, as in the 2s bands of N, O and F, is left out, so its count can be short.", "Energies are from the valence-band top, and states are counted down to −12 eV. A shell may have gaps between its marks, so its centre is a mean and needn't be a level. Weight in a distant band can pull a mark far out, and the centre too.", "The U lowers the filled states of the shell that it acts on and raises the empty ones, so these figures depend on its size.", "The shares of the highest filled and the lowest empty state are means over any states that are degenerate with them. Those within 0.3 eV can differ, since a flatter band nearby can outweigh that state.", "The rest of the states lies in shells that aren't named, such as most elements' outer s, or in no orbital, as between the atoms. Most metals' empty p shells aren't projected on, so their neighbours' counts and shares take in part of that weight.", "The d shell of Y is wide enough to take in part of the neighbours' states, so its weight in the filled states can be too high.", "These states are calculated without spin–orbit coupling, which would split Ir 5d.", "The remaining notes are on the crystal's structure and ground state.", "The magnetic orders were compared without spin–orbit coupling, which is strong on Ir, and can change which is lowest.", "r²SCAN+U can choose the wrong magnetic order, or give one to a crystal that really has none."], "caution": "The crystal's structure or ground state is in some doubt; see the notes after the results.", "values": {"filled_shells": {"Y 4d": {"electrons_per_atom": 1.0, "centre_eV": -3.97, "lower_mark_eV": -6.6, "upper_mark_eV": -1.2}, "Cr 3d": {"electrons_per_atom": 4.0, "centre_eV": -2.47, "lower_mark_eV": -5.8, "upper_mark_eV": -0.2}, "Ir 5d": {"electrons_per_atom": 6.1, "centre_eV": -4.9, "lower_mark_eV": -6.9, "upper_mark_eV": -0.6}, "O 2p": {"electrons_per_atom": 4.9, "centre_eV": -3.55, "lower_mark_eV": -6.4, "upper_mark_eV": -1.3}}, "shares_within_0.3_eV_of_the_valence_band_top_percent": {"O 2p": 46, "Cr 3d": 41, "Ir 5d": 9, "Y 4d": 1, "the rest": 3}, "shares_within_0.3_eV_of_the_conduction_band_bottom_percent": {"Ir 5d": 44, "O 2p": 40, "Cr 3d": 8, "Y 4d": 4, "the rest": 4}, "shares_of_the_highest_filled_state_percent": {"O 2p": 54, "Cr 3d": 34, "Ir 5d": 8, "Y 4d": 1, "the rest": 3}, "shares_of_the_lowest_empty_state_percent": {"Ir 5d": 44, "O 2p": 36, "Cr 3d": 9, "Y 4d": 5, "the rest": 6}}, "structure": {"cell": {"a": 5.083, "c": 9.688}, "sites": [["Y", "2b", 0, 0, 0], ["Cr", "2c", "1/3", "2/3", 0.25], ["Ir", "2d", "2/3", "1/3", 0.25], ["O", "12i", 0.0027, 0.3631, 0.6405]], "relaxed_in": "r²SCAN+U (U = 1 eV on Cr)", "starting_structure": "a calculated one from the Open Quantum Materials Database"}, "ground_state": {"method": "r²SCAN+U", "program": "our DFT code", "energy_above_hull_meV_per_atom": 46, "magnetic_order": "antiferromagnetic"}, "notes_on_the_results": {"notes": ["The remaining notes are on the crystal's structure and ground state.", "The crystal has moments on Ir, which has no U, and in our tests on such compounds the gap in r²SCAN+U was typically a third of HSE06's."]}, "run_times": {"this_property": ["Our DFT code, r²SCAN+U single point with density of states (18 atoms, 147 k-points, 1,014-point k-mesh for the density of states, spin-polarised): 56 s on 16 vCPUs (AMD EPYC)."]}}